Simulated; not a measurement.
{"formula": "Na3RuCl7", "space_group": "Cm", "property": "Mössbauer parameters", "of": {"nucleus": "99Ru"}, "method": {"name": "r²SCAN+rVV10", "program": "dft", "known_error": "In our tests its isomer shifts missed 11 measured ones by 0.06 mm/s on average, of a range of 1.9."}, "notes": ["The parameters are for atoms at rest. Velocities are for the γ ray of 89.4 keV. The coupling is eQVzz, for the excited level's tabulated quadrupole moment Q of +231 mb (Stone, IAEA, INDC(NDS)-0833, 2021).", "The hyperfine field rests on the calculated magnetic order, leaves out its orbital and dipolar parts, which can be as large, and isn't given as a value. In our tests on two oxides, with parallel spins, it was 0.9 and 2.9 times the measured one.", "The isomer shift is against Ru metal, from the density at the nucleus by a straight line that is fitted to the measured shifts of 11 sites. Four of those are complex ions, which we calculated in salts of our own choice. We haven't compared this nucleus's calculated couplings with measured ones.", "The gradients are those of the magnetic state, whose order, uneven filling of the orbitals or slight distortion can give a site a gradient or an asymmetry that the structure's symmetry forbids.", "The gradient at Ru depends on how its open d shell is filled, which spin–orbit coupling, left out here, can change. In our tests on four salts of Fe with nearly degenerate d orbitals, the splittings were mostly 1.6 to 3 times too large.", "The remaining notes are on the crystal's structure and ground state.", "Without a U, the gap in r²SCAN+rVV10 of a compound with moments on an open d shell can be several times too narrow.", "r²SCAN+rVV10 can choose the wrong magnetic order, or give one to a crystal that really has none."], "caution": "The crystal's structure or ground state is in some doubt; see the notes after the results.", "structure": {"cell": {"a": 10.61, "b": 8.439, "c": 6.645, "beta": 94.86}, "sites": [["Na", "2a", 0, 0, 0], ["Na", "4b", 0.1694, 0.2725, 0.4725], ["Ru", "2a", 0.6596, 0, 0.9714], ["Cl", "2a", 0.0705, 0, 0.3891], ["Cl", "2a", 0.5307, 0, 0.2413], ["Cl", "2a", 0.795, 0, 0.7012], ["Cl", "4b", 0.0327, 0.3048, 0.8056], ["Cl", "4b", 0.2873, 0.3036, 0.1239]], "relaxed_in": "r²SCAN+rVV10", "starting_structure": "a calculated one from the Alexandria database"}, "values": {"sites": {"Ru": {"isomer_shift_mm_per_s": -0.39, "quadrupole_coupling_mm_per_s": 1.54, "Vzz_1e21_V_per_m2": 19.9, "asymmetry": 0.23, "Vzz_axis": "along b", "contact_hyperfine_field_T": null}}}, "ground_state": {"method": "r²SCAN+rVV10", "program": "dft", "energy_above_hull_meV_per_atom": 81, "magnetic_order": "antiferromagnetic", "kind_of_order_is_decided_in_this_method": false}, "notes_on_the_results": {"notes": ["At Ru the calculation gives a contact hyperfine field of size 33.3 T.", "By Löwdin's projections, Ru's d orbitals hold 6.56 electrons, and dxy + dx²−y² − (dxz + dyz)/2 − dz² is +0.15, with z along the axis of Vzz. These counts move charge from anions to cations, so they compare only between sites with like neighbours, and to about 0.03 electron. A positive imbalance makes Vzz more positive, but uneven p orbitals, which aren't counted, often outweigh it.", "The remaining notes are on the crystal's structure and ground state.", "The magnetic order is undecided, since the lowest states are too close to rank with confidence.", "The gap depends on the order: in r²SCAN+rVV10 and on the same k-points, another state, with a net moment of 2.0 μB per formula unit, has a gap that is 0.12 eV narrower.", "The ground state leaves out spin–orbit coupling, which is strong on Ru, and can change or remove the moments, and with them the order and any gap."]}, "run_times": {"this_property": ["r²SCAN+rVV10 single point with electric field gradients, 3 runs (22 atoms, 72 k-points, spin-polarised): 84 s to 1.9 min each on 16 vCPUs (Intel Xeon), summing to 4.7 min.", "r²SCAN+rVV10 single point (22 atoms, 72 k-points, spin-polarised): 77 s on 16 vCPUs (Intel Xeon).", "Together these used 96 vCPU-minutes."]}}